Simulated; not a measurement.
{"formula": "La2CuS4", "space_group": "P2_1/c", "property": "elastic stiffness", "method": {"name": "r²SCAN, from the stresses under strains of about 1% with the atoms relaxed, at 0 K", "program": "dft", "known_error": "In our tests of r²SCAN on semiconductors and insulators without moments, the bulk modulus was typically 6% from the measured one (167 crystals), and the shear modulus 4%, mostly too high (57)."}, "notes": ["The constants are the independent ones, in Voigt's notation, with x along a and y in the plane of a and b.", "The first three moduli are a polycrystal's, as Hill's means of Reuss's and Voigt's bounds, and they give the sound speeds and the Debye temperature. The hydrostatic bulk modulus is a single crystal's, in the limit of zero pressure. The minimum conductivity is Cahill's estimate of what vibrations alone would carry in the same solid fully disordered, at high temperature, and isn't the crystal's.", "An elastically stable crystal can still have unstable vibrations.", "The remaining notes are on the crystal's structure and ground state.", "r²SCAN puts Cu's and Ag's filled d levels too high, so such a compound's gap is typically 0.6 to 1.1 eV too narrow, and can close."], "caution": "The crystal's structure or ground state is in some doubt; see the notes after the results.", "structure": {"cell": {"a": 7.76, "b": 7.584, "c": 10.919, "beta": 104.66}, "sites": [["La", "4e", 0.0295, 0.1251, 0.3249], ["La", "4e", 0.4404, 0.2021, 0.139], ["Cu", "4e", 0.1776, 0.6163, 0.4959], ["S", "4e", 0.0539, 0.2123, 0.5867], ["S", "4e", 0.2527, 0.605, 0.707], ["S", "4e", 0.2903, 0.0675, 0.875], ["S", "4e", 0.3897, 0.5548, 0.0259]], "relaxed_in": "r²SCAN", "starting_structure": "a measured one from the Crystallography Open Database"}, "values": {"bulk_modulus_GPa": 65.1, "shear_modulus_GPa": 30.5, "young_modulus_GPa": 79.2, "poisson_ratio": 0.3, "elastically_stable": true, "elastic_constants_GPa": {"C11": 104, "C12": 54.4, "C13": 46.8, "C22": 119, "C23": 36.8, "C33": 102, "C44": 32.8, "C55": 25.2, "C66": 38.0, "C15": 1.7, "C25": 5.3, "C35": 14.6, "C46": -1.6}, "density_g_per_cm3": 5.02, "hydrostatic_bulk_modulus_GPa": 63.5, "bulk_modulus_bounds_GPa": [63.5, 66.8], "shear_modulus_bounds_GPa": [29.4, 31.7], "universal_anisotropy_index": 0.44, "bulk_over_shear_modulus": 2.13, "young_moduli_along_x_y_z_GPa": [68.4, 88.6, 72.0], "linear_compressibilities_along_x_y_z_per_TPa": [4.13, 4.57, 7.04], "longitudinal_sound_speed_km_per_s": 4.59, "transverse_sound_speed_km_per_s": 2.47, "mean_sound_speed_km_per_s": 2.75, "debye_temperature_K": 292, "minimum_lattice_thermal_conductivity_W_per_m_K": 0.67}, "ground_state": {"method": "r²SCAN", "program": "dft", "energy_above_hull_meV_per_atom": 1, "magnetic_order": "none"}, "notes_on_the_results": {"notes": ["The remaining notes are on the crystal's structure and ground state.", "Learned potentials relaxed some other structures of this formula and put them higher, and DFT didn't calculate them, so one may still be lower."]}, "run_times": {"this_property": ["r²SCAN relaxation in a fixed cell for the elastic constants, 9 runs (28 atoms, 36 k-points): from 26 s (4 steps) to 78 s (6 steps) on 16 vCPUs (AMD EPYC), summing to 7.1 min."]}}